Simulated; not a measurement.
{"formula": "In7GaO12", "space_group": "C2/c", "property": "point defect", "of": {"defect": "Mg on Ga's site"}, "method": {"name": "DD-RSH-CAM supercell at one k-point, with the atoms held where r²SCAN left them after a search in PBEsol, and corrected for its size", "program": "VASP 6.6.1, with our DFT code for the band gap and the permittivities, and pydefect 0.10.1 for the correction", "known_error": "Four deep acceptors' levels were 0.4 to 1.2 eV deeper than measured."}, "notes": ["Charges from +3 to −1 were calculated, in a supercell of 80 atoms whose images lie 10.0 Å apart. There, at one mean-value k-point, away from Γ, VASP relaxed 13 defect structures with PBEsol, and then, with r²SCAN, the best at each charge that the defect held. A relaxation stops, often at its first step in the second functional, once it is predicted to gain under 4 meV more in the first or 8 meV in the second, and that gain is counted. One that runs out of steps may have up to 50 meV left. The size correction (after Kumagai and Oba) uses a static permittivity of 10.8 to 11.0 by axis.", "VASP then ran DD-RSH-CAM on four of the defect's structures and on the perfect cell, with the atoms held. Those are the states that were stable in r²SCAN or might become so, and the hybrid hasn't tested any other charge. The valence-band top is the perfect cell's highest level, moved by r²SCAN's step from its k-point to the true top, and the gap of 3.8 eV is DD-RSH-CAM's by our DFT code. DD-RSH-CAM's share of exact exchange falls from 100% at short range to 23% at long range, which is the inverse of the crystal's electronic permittivity, and is half way between at 0.3 Å.", "This Mg has no valence electron left to give once the defect's charge is −1, so at +1 the further holes are on the host's atoms, some of which may have formed a new bond. Only the nearest neighbours are listed, so longer bonds may be left out.", "The remaining notes are on the crystal's structure and ground state.", "The gap of an oxide of Zn, Cd, In or tetravalent Sn in r²SCAN is often half the real one."], "caution": "Some of these results are doubtful; see the notes after them.", "values": {"host_band_gap_eV": 3.75, "stable_charges": [1, 0, -1], "further_charges_may_be_stable": true, "transition_levels": [{"charges": "+1/0", "above_valence_band_eV": 1.14, "below_conduction_band_eV": 2.61}, {"charges": "0/-1", "above_valence_band_eV": 1.65, "below_conduction_band_eV": 2.1}]}, "structure": {"cell": {"a": 14.171, "b": 10.045, "c": 10.043, "beta": 134.84}, "sites": [["In", "4a", 0, 0, 0], ["In", "4e", 0, 0.2204, 0.25], ["In", "4e", 0, 0.7093, 0.25], ["In", "8f", 0.2148, 0.2512, 0.7178], ["In", "8f", 0.2446, 0.4973, 0.5299], ["Ga", "4b", 0, 0.5, 0], ["O", "8f", 0.0841, 0.3729, 0.4545], ["O", "8f", 0.098, 0.1341, 0.7419], ["O", "8f", 0.1269, 0.3665, 0.0392], ["O", "8f", 0.1336, 0.4155, 0.7617], ["O", "8f", 0.1346, 0.1396, 0.2293], ["O", "8f", 0.1398, 0.0983, 0.5065]], "relaxed_in": "r²SCAN", "starting_structure": "an ordered model of a disordered alloy, made by putting other elements into a structure from the Materials Project or the Crystallography Open Database and relaxing it with the learned potential PET-OMat"}, "ground_state": {"method": "r²SCAN", "program": "our DFT code", "energy_above_hull_meV_per_atom": 19, "magnetic_order": "none"}, "notes_on_the_results": {"notes": ["As the Fermi level rises through the gap, the defect's charge goes from +1 to 0, then −1. (+1/0) lies 1.14 eV above the valence-band top and 2.61 eV below the conduction-band bottom. (0/−1) lies 1.65 eV above the valence-band top and 2.10 eV below the conduction-band bottom.", "Counting from the valence-band top, the study from r²SCAN's energies, in HSE06's gap of 2.7 eV, has (0/−1) at 0.87 eV. That puts (0/−1) 1.79 eV below HSE06's conduction-band bottom. That study's energy at a charge of 0 isn't plain r²SCAN's, whose self-interaction tends to spread a carrier. The trapped hole's energy is taken from its orbital, as calculated in the same structure without that carrier.", "At a charge of −1, it has 6 O at 2.09 to 2.15 Å, where Ga had 6 O at 2.01 to 2.05 Å. At a charge of 0, with one unpaired electron and 72% of the atoms' spin on one O, it has 6 O at 2.05 to 2.15 Å, where Ga had 6 O at 2.01 to 2.05 Å. At a charge of +1, it has 6 O at 1.98 to 2.17 Å, where Ga had 6 O at 2.01 to 2.05 Å, and lies 0.3 Å off the site, and one O atom has moved 0.7 Å off its site.", "At a charge of +1, DD-RSH-CAM leaves a force of 1.8 eV/Å, net of any in the perfect cell, on an atom, so that state might gain up to some tenths of an eV by relaxing. With self-interaction taken out, the study in r²SCAN traps a hole 0.87 eV from the valence-band top, at a charge of 0. Methods can differ by half an eV or more on such a carrier, even on one structure.", "No starting structure put a second hole into the first one's distortion, so a state with two may lie lower than any here, which would deepen its level or add one.", "In the study in r²SCAN, the last hole at a charge of +1 is bound hardly more deeply, if at all, than one that traps itself in the perfect crystal, which gains 0.38 eV with its self-interaction avoided. So it may belong or pass to the host, and that charge may not be stable. In our tests on nine oxides of Zn, Cd or main-group metals, DD-RSH-CAM's gap was always wider than the measured one, by 0.7 eV on average. So this gap may be too wide, and levels may lie nearer one edge or both than is given."]}, "run_times": {"this_property": ["Our DFT code, r²SCAN DFPT permittivity and Born charges with their ground state (40 atoms, 3×3×3 k-mesh, further k-points of its own for the field's response): 5.6 min on 16 vCPUs (AMD EPYC).", "Our DFT code, RPA@r²SCAN dielectric matrix at one q-point with its ground state (40 atoms, 1 k-point, 2,114 empty bands, 100 eV screening cutoff): 70 s on 16 vCPUs (AMD EPYC).", "Our DFT code, DD-RSH-CAM single point (40 atoms, 3×3×3 k-mesh): 3.0 min on 32 vCPUs (AMD EPYC).", "Our DFT code, DD-RSH-CAM's screened stand-in single point with band energies (40 atoms, 3×3×3 k-mesh, bands at 3 k-points): 3.7 min on 32 vCPUs (AMD EPYC).", "Our DFT code, r²SCAN single point (40 atoms, 24 k-points): 13 s on 4 vCPUs (AMD EPYC).", "Our DFT code, HSE06 single point with band energies (40 atoms, 3×3×3 k-mesh, bands at 3 k-points): 5.2 min on 32 vCPUs (AMD EPYC).", "Our DFT code, r²SCAN single point with band energies (40 atoms, 32 k-points, bands at 4 k-points): 14 s on 16 vCPUs (AMD EPYC).", "Our DFT code, r²SCAN DFPT Γ-point phonons, permittivity and Born charges with their ground state (40 atoms, 3×3×3 k-mesh, further k-points of its own for the field's response): 6.8 min on 16 vCPUs (AMD EPYC).", "pydefect, finite-size charge corrections, 21 runs: 2 to 5 s each on 4 vCPUs (AMD EPYC), summing to 54 s.", "Its runs, timed or not, include those on the perfect crystal, and the semilocal search for the defect's structures."]}}